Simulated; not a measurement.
{"material": "amorphous Fe₇₀B₃₀", "nominal_atomic_percent": {"B": 30.0, "Fe": 70.0}, "how_its_cells_were_made": "The learned potential PET-OMat-S 1.0 cooled 4 melts of about 100 atoms (starting temperature 2400 to 2600 K) at 65 to 71 K/ps, with its pressure corrected to DFT's, to 45% of their starting temperature, and then to 300 K in a few ps. VASP, in r²SCAN at one k-point, with collinear spin from a ferromagnetic start, then relaxed each glass's atoms and volume at 0 K. So fast a quench leaves more disorder than a real glass has, and the composition may really crystallise or unmix.", "cell": "Number 4 of 4. One cell's values scatter about the glass's.", "atoms_in_the_cell": {"B": 30, "Fe": 70}, "structure": {"method": "A learned potential's quench, relaxed in r²SCAN by VASP.", "cubic_cell_side_angstrom": 9.939, "positions_angstrom": {"B": [[7.02, 1.69, 5.84], [1.59, 0.79, 2.31], [5.5, 5.84, 2.85], [1.74, 2.36, 8.91], [9.05, 3.44, 0.48], [6.87, 0.72, 9.85], [7.1, 8.06, 5.03], [4.35, 9.16, 0.43], [2.92, 4.31, 1.93], [5.99, 5.18, 6.94], [4.57, 6.25, 4.31], [6.56, 5.6, 1.42], [5.49, 9.51, 7.49], [2.24, 4.89, 5.95], [2.18, 6.65, 6.37], [7.45, 4.47, 5.61], [6.4, 2.25, 8.96], [8.06, 7.28, 9.02], [7.71, 6.97, 3.58], [0.46, 1.75, 5.05], [0.91, 5.37, 8.89], [1.03, 8.68, 9.31], [4.07, 8.64, 2.14], [3.5, 7.46, 6.96], [3.37, 2.14, 8.14], [9.85, 9.0, 3.73], [9.51, 9.24, 6.72], [9.02, 4.11, 6.31], [1.52, 7.11, 2.04], [4.67, 1.63, 4.99]], "Fe": [[6.69, 3.98, 2.95], [0.1, 3.42, 8.18], [2.49, 4.23, 8.02], [5.61, 2.17, 1.15], [1.64, 1.68, 6.89], [8.51, 9.26, 9.81], [3.15, 4.6, 4.05], [9.8, 1.05, 3.26], [6.54, 1.45, 3.68], [8.83, 5.24, 9.06], [9.32, 3.29, 2.56], [3.42, 0.72, 1.63], [4.48, 0.06, 3.69], [1.77, 2.78, 2.61], [6.53, 5.85, 9.15], [5.56, 7.47, 6.65], [8.6, 5.29, 1.66], [8.44, 1.98, 9.22], [2.58, 8.17, 0.65], [3.39, 6.59, 2.68], [5.7, 3.5, 5.24], [7.97, 6.0, 6.96], [5.96, 9.73, 5.51], [4.33, 6.16, 8.59], [4.85, 0.86, 9.15], [7.26, 0.66, 7.71], [3.27, 2.86, 0.35], [5.04, 7.12, 0.96], [1.41, 6.48, 4.49], [2.58, 5.74, 0.48], [9.77, 7.59, 7.95], [4.28, 2.74, 3.13], [4.93, 3.75, 8.54], [7.6, 7.45, 1.25], [0.84, 3.71, 5.11], [8.01, 1.42, 1.64], [2.5, 1.35, 4.33], [4.11, 5.57, 6.17], [8.31, 2.78, 4.66], [2.03, 8.87, 3.13], [2.48, 0.39, 9.27], [0.93, 9.76, 5.28], [3.37, 8.05, 4.9], [7.86, 9.09, 3.08], [7.26, 3.44, 7.43], [6.26, 8.56, 9.22], [0.23, 6.91, 0.36], [3.97, 8.56, 8.49], [8.93, 5.28, 4.33], [1.06, 5.16, 2.58], [3.42, 3.03, 6.05], [0.31, 9.2, 1.47], [8.36, 0.13, 5.18], [6.03, 9.61, 1.54], [1.06, 3.96, 0.48], [0.17, 0.42, 8.36], [3.66, 0.23, 6.47], [2.07, 6.91, 8.44], [0.56, 1.65, 0.66], [9.14, 1.85, 6.67], [7.66, 8.4, 7.14], [6.47, 5.99, 4.83], [5.68, 7.91, 3.45], [4.8, 4.6, 1.12], [7.07, 3.79, 0.34], [0.48, 5.57, 6.78], [1.74, 8.82, 7.15], [5.32, 1.85, 7.04], [9.11, 7.61, 5.21], [9.58, 7.23, 2.81]]}}, "density": {"method": "The volume that VASP's r²SCAN gave after the learned potential's quench.", "known_error": "Against 31 measured amorphous metals it was 3% high on average, and its root-mean-square error in a change was 9%.", "g_per_cm3": 7.16}}